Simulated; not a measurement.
{"material": "amorphous HfSiO₄", "defect": "F in place of O", "method": "These results are calculated by density functional theory, in the hybrid HSE06 unless a key names another functional. The film is modelled by 6 periodic cells, with no surface, which were chosen from 8 for a low energy, a wide gap and few dangling bonds. First the learned potential PET-MAD-S 1.6 quenched them from the melt at about 70 K/ps, with springs to keep hot anions from pairing. r²SCAN then aged each by keeping whichever of over 100 local disturbances lowered it, and r²SCAN+rVV10 relaxed it to zero stress. Plain r²SCAN then relaxed its atoms once more. Each site is a random O atom of a cell. The film only relaxes about the defect, and isn't melted or annealed with it, so an impurity that was there during growth may be bonded otherwise. Our plane-wave PAW DFT code relaxed each charge at fixed volume and spin, first in r²SCAN (500 eV) from distorted starts and from the neighbouring charges' structures, and then in HSE06 (450 eV) from the best of those, at Γ. Spin–orbit coupling and zero-point motion are left out. Charged cells have Kumagai and Oba's correction, and vertical levels that of Gake et al., both in our own code, with the film's dielectric constants from perturbation theory in r²SCAN, at Γ in one to three of its cells.", "known_error": "In our tests, mostly on vacancies, H and main-group guests in oxides and nitrides, a site's thermodynamic level in HSE06 moved by 0.05 eV in VASP at the same structures (root mean square), by 0.2 in a cell four times as large, and by 0.2 with 60% more starts, which moved a mean of six sites by 0.1. Most hardly moved, and a few by 1 eV or more. Those starts moved HSE06's vertical levels by 0.4 eV, and formation energies in both HSE06 and r²SCAN by 0.2, apart from two sites in Si₃N₄. Where we compared them, HSE06's gaps of such cells lay from about 1.5 eV under measured ones (SiO₂ and AlN) to about 1 over (Nb₂O₅), so whether a level near an edge is in a real film's gap isn't settled.", "check_against_measurements": "In HSE06, eleven vertical levels in amorphous oxides were 0.9 eV from measured absorption, photoemission and detrapping energies (root mean square), which misses our bar of 0.6, though an absorption also has the attraction that these leave out. The error in a change was 1.2 eV, against 2.1 for predicting none. HSE06's thermodynamic levels in two silicate glasses failed against redox potentials in melts: under 80% of pairs were in order, and changes were worse than predicting none. A melt compensates each charge and these cells don't, and the errors follow the defect's charge, by about 1 eV for each unit.", "definitions": "A level is the Fermi level at which two relaxed charges are equal in energy, whatever barrier lies between them. A vertical level keeps the atoms of its first charge, and has no attraction between electron and hole. Each method's edges are its own highest filled and lowest empty levels of the same cell with nothing added. They can be tail states, and they and the film's own traps can lie on the miscoordinated atoms that a fast quench leaves. U is the level at which a charge gains an electron less that at which it loses one. It is given only at sites where every carrier is on or beside the defect, so its mean needn't be the difference of the mean levels. A carrier counts as spread if under about half of it lies in a sphere of 15 atoms' volume. So small a cell can't hold a shallow, hydrogen-like state. A state with no unpaired electron is spin-restricted. Each method has its own state of each charge, which is the lowest that it found, except that one with a spread carrier has to be 0.7 eV lower to count, and one with a carrier trapped elsewhere 0.5 eV. Charges that weren't tried can be lower, as the film itself can trap further carriers. A bond is any contact within 0.45 Å of the covalent radii's sum that no third atom bridges at over 80°. Formation energies have the Fermi level at the method's own valence edge, and exchange atoms with F₂ molecules and O₂ molecules. They leave out what the glass itself gained, where undoing the defect shows a gain. An atom's spin or share is that in its Voronoi cell.", "charges_tried": ["+1", "0", "−1"], "site": "5 of 6", "place_angstrom": [6.68, 6.6, 2.67], "bonds_of_the_O_that_was_there_in_r2scan": "Si at 1.61, Hf at 1.91 Å", "the_host_cells_atoms_by_number_of_bonds_in_r2scan": {"Hf": {"5": 5, "6": 9, "7": 4}, "O": {"2": 40, "3": 29, "4": 3}, "Si": {"4": 18}}, "structure_before_relaxing_made_from_the_r2scan_host": {"lattice_angstrom": [[11.917, 0.089, -0.048], [0.1, 10.959, -0.023], [-0.044, -0.022, 11.707]], "positions_angstrom": {"Hf1": [8.77, 1.28, 11.3], "Hf2": [3.52, 7.93, 1.06], "Hf3": [5.63, 10.28, 0.23], "Hf4": [7.26, 10.35, 9.0], "Hf5": [11.68, 1.98, 4.82], "Hf6": [3.83, 9.63, 4.35], "Hf7": [6.43, 8.06, 6.2], "Hf8": [4.87, 8.41, 9.19], "Hf9": [7.52, 6.52, 8.94], "Hf10": [10.15, 3.34, 2.2], "Hf11": [7.11, 8.44, 2.9], "Hf12": [7.24, 3.29, 9.19], "Hf13": [11.33, 5.19, 5.19], "Hf14": [0.29, 3.2, 10.49], "Hf15": [1.76, 10.79, 9.39], "Hf16": [8.92, 8.49, 11.28], "Hf17": [0.06, 0.48, 0.44], "Hf18": [10.35, 4.05, 7.98], "O19": [3.36, 3.97, 8.41], "O20": [3.06, 6.53, 9.05], "O21": [10.43, 0.71, 10.25], "O22": [10.52, 1.32, 3.08], "O23": [12.01, 10.23, 8.63], "O24": [5.75, 6.94, 8.07], "O25": [9.33, 9.65, 9.22], "O26": [10.73, 4.71, 10.14], "O27": [1.11, 6.04, 4.98], "O28": [8.04, 8.33, 4.79], "O29": [8.25, 10.84, 2.82], "O30": [1.53, 7.56, 7.08], "O31": [10.36, 8.79, 5.96], "O32": [9.82, 6.41, 4.9], "O33": [5.85, 2.89, 10.71], "O34": [8.52, 4.91, 8.46], "O35": [10.9, 3.3, 6.06], "O36": [0.69, 7.6, 9.62], "O37": [2.1, 0.93, 7.92], "O38": [6.04, 6.36, 5.38], "O39": [10.88, 8.17, 11.49], "O40": [10.05, 0.55, 7.5], "O41": [5.52, 9.01, 1.8], "O42": [1.62, 1.9, 5.44], "O43": [7.21, 8.32, 9.88], "O44": [6.12, 0.85, 1.35], "O45": [4.07, 4.96, 10.86], "O46": [11.17, 2.48, 0.46], "O47": [8.79, 6.39, 10.75], "O48": [5.72, 9.12, 4.58], "O49": [7.51, 0.25, 7.24], "O50": [1.34, 0.48, 1.91], "O51": [11.59, 3.72, 3.56], "O52": [8.39, 8.41, 1.4], "O53": [8.7, 1.75, 5.4], "O54": [8.72, 2.66, 7.79], "O55": [5.89, 9.38, 7.68], "O56": [8.45, 2.06, 1.49], "O57": [3.17, 10.62, 5.87], "O58": [5.26, 4.59, 3.55], "O59": [1.71, 7.49, 0.34], "O60": [3.64, 10.64, 0.53], "O61": [10.53, 9.63, 3.43], "O62": [11.61, 11.06, 5.31], "O63": [3.98, 2.03, 6.62], "O64": [7.8, 10.4, 11.31], "O65": [11.17, 5.58, 7.12], "O66": [5.84, 3.29, 7.88], "O67": [8.3, 7.44, 7.07], "O68": [1.64, 4.57, 10.28], "O69": [4.63, 8.21, 11.17], "O70": [11.74, 2.81, 8.69], "O71": [3.7, 0.37, 3.22], "O72": [0.91, 9.76, 11.18], "O73": [3.19, 7.84, 5.03], "O74": [5.96, 4.7, 0.99], "O75": [5.39, 10.35, 9.91], "O76": [4.39, 4.5, 6.05], "O77": [10.21, 10.81, 1.0], "O78": [7.63, 1.3, 9.68], "O79": [8.87, 3.71, 3.67], "O80": [2.84, 9.01, 8.9], "O81": [6.82, 2.05, 3.62], "O82": [2.78, 9.19, 2.49], "O83": [6.51, 5.19, 10.09], "O84": [8.66, 3.46, 10.85], "O85": [9.91, 4.9, 1.0], "O86": [6.94, 3.88, 5.46], "O87": [0.75, 8.63, 4.77], "O88": [1.23, 1.33, 10.74], "O89": [4.13, 6.35, 1.94], "Si90": [8.7, 1.27, 6.96], "Si91": [7.29, 1.24, 2.34], "Si92": [7.84, 2.89, 4.58], "Si93": [0.51, 8.15, 11.15], "Si94": [2.66, 1.13, 6.41], "Si95": [5.55, 4.38, 11.16], "Si96": [5.65, 4.84, 5.11], "Si97": [10.5, 10.73, 8.84], "Si98": [9.23, 7.66, 5.71], "Si99": [9.9, 10.86, 2.62], "Si100": [9.46, 4.92, 11.15], "Si101": [11.31, 9.56, 4.89], "Si102": [1.93, 7.63, 8.61], "Si103": [4.38, 3.44, 7.26], "Si104": [5.5, 5.56, 2.29], "Si105": [2.92, 10.8, 1.99], "Si106": [3.04, 4.97, 9.63], "Si107": [1.69, 7.47, 5.45], "F108": [6.68, 6.6, 2.67]}}, "gap_in_hse06_ev": 5.92, "gap_in_r2scan_ev": 4.71, "levels": [{"charges": "+1/0", "above_valence_edge_in_hse06_ev": 4.9, "below_conduction_edge_in_hse06_ev": 1.02, "above_valence_edge_in_r2scan_ev": 4.02, "notes_on_hse06": ["Here the spin changes on the atoms beside the F, and hardly on the F itself."]}, {"charges": "0/−1", "above_valence_edge_in_hse06_ev": 3.91, "below_conduction_edge_in_hse06_ev": 2.01, "above_valence_edge_in_r2scan_ev": 3.14, "notes_on_hse06": ["Here a carrier lies mainly on the film's atoms beyond the defect's first neighbours at charge −1, in a trap that the film has anyway or that the defect made."]}, {"charges": "+1/−1", "above_valence_edge_in_hse06_ev": 4.41, "below_conduction_edge_in_hse06_ev": 1.51, "above_valence_edge_in_r2scan_ev": 3.58, "notes_on_hse06": ["Here a carrier lies mainly on the film's atoms beyond the defect's first neighbours at charge −1, in a trap that the film has anyway or that the defect made."]}], "vertical_levels": [{"from_charge": "0", "to_charge": "+1", "above_valence_edge_in_hse06_ev": 3.35, "below_conduction_edge_in_hse06_ev": 2.57}], "states_in_hse06": [{"charge": "+1", "unpaired_electrons": 0, "lowest_of_the_charges_tried_at_fermi_levels": "below 4.41 eV", "formation_energy_in_hse06_ev": -3.33, "formation_energy_in_r2scan_ev": -2.47, "correction_included_in_hse06_ev": 0.19, "bonds_of_the_added_F": "Si at 1.66, Hf at 2.21 Å", "unpaired_electrons_tried_in_either_method": [0], "starts": {"HSE06": 1, "r²SCAN": 7}, "largest_force_ev_per_angstrom": 0.03, "relaxed_positions_of_atoms_that_moved_over_0.15_angstrom": {"Hf11": [7.23, 8.74, 2.92]}}, {"charge": "0", "unpaired_electrons": 1, "carriers": "on or beside the defect", "formation_energy_in_hse06_ev": 1.58, "formation_energy_in_r2scan_ev": 1.56, "bonds_of_the_added_F": "Si at 1.64, Hf at 2.25 Å", "atoms_with_most_spin": [{"atom": "Hf11", "spin": 0.4, "from_the_added_atom_angstrom": 2.2, "bonds": "O at 1.97, O at 2.03, O at 2.17, F at 2.25, O at 2.26, O at 2.37 Å"}, {"atom": "Hf3", "spin": 0.25, "from_the_added_atom_angstrom": 4.3, "bonds": "O at 1.98, O at 2.07, O at 2.09, O at 2.10, O at 2.37, O at 2.40 Å"}], "unpaired_electrons_tried_in_either_method": [1], "starts": {"HSE06": 1, "r²SCAN": 12}, "largest_force_ev_per_angstrom": 0.023, "relaxed_positions_of_atoms_that_moved_over_0.15_angstrom": {"Hf3": [5.68, 10.17, 0.37], "Hf11": [7.09, 8.78, 2.87], "O41": [5.28, 8.87, 1.96], "O52": [8.28, 8.26, 1.4], "O60": [3.61, 10.48, 0.55], "Si104": [5.36, 5.52, 2.26], "F108": [6.53, 6.61, 2.62]}}, {"charge": "−1", "unpaired_electrons": 0, "carriers": "some trapped elsewhere in the film", "lowest_of_the_charges_tried_at_fermi_levels": "above 4.41 eV", "formation_energy_in_hse06_ev": 5.49, "formation_energy_in_r2scan_ev": 4.7, "correction_included_in_hse06_ev": 0.21, "bonds_of_the_added_F": "Hf at 1.93 Å", "shortest_new_or_shortened_unbridged_contacts_between_the_films_cations": ["Hf11–Si104 at 2.72 Å"], "trapped_pairs": [{"what": "a pair of electrons", "mainly_on": [{"atom": "Si104", "share": 0.39, "from_the_added_atom_angstrom": 3.2, "bonds": "O at 1.65, O at 1.65, O at 1.66, Hf at 2.72 Å"}, {"atom": "Hf11", "share": 0.23, "from_the_added_atom_angstrom": 1.9, "bonds": "F at 1.93, O at 2.12, O at 2.12, O at 2.21, O at 2.30, O at 2.66, Si at 2.72 Å"}]}], "other_minima": [{"uncorrected_energy_over_this_in_hse06_ev": 1.32, "unpaired_electrons": 0}, {"uncorrected_energy_over_this_in_hse06_ev": 1.51, "unpaired_electrons": 0, "carriers": "on or beside the defect"}], "unpaired_electrons_tried_in_either_method": [0, 2], "starts": {"HSE06": 3, "r²SCAN": 28}, "largest_force_ev_per_angstrom": 0.016, "relaxed_positions_of_atoms_that_moved_over_0.15_angstrom": {"Hf3": [5.83, 9.84, 0.45], "Hf6": [3.9, 9.58, 4.19], "Hf11": [6.86, 7.9, 3.03], "O29": [8.41, 10.91, 2.93], "O37": [2.23, 0.84, 7.83], "O38": [6.17, 6.45, 5.15], "O41": [5.14, 8.79, 2.15], "O44": [6.21, 0.54, 1.44], "O50": [1.42, 0.55, 1.74], "O52": [7.47, 8.56, 1.11], "O57": [3.33, 10.68, 5.71], "O60": [3.7, 10.29, 0.52], "O63": [3.99, 2.15, 6.51], "O64": [7.96, 10.43, 11.24], "O69": [4.69, 8.0, 11.27], "O74": [5.94, 4.88, 1.0], "O75": [5.47, 10.2, 10.13], "O76": [4.49, 4.67, 6.07], "O82": [2.56, 9.19, 2.52], "O89": [3.84, 6.22, 1.89], "Si104": [5.37, 5.74, 2.29], "F108": [8.36, 6.73, 2.71]}}]}